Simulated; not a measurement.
{"formula": "NaCuUSe3", "space_group": "Cmcm", "property": "magnetic ground state among collinear orders", "method": {"name": "r²SCAN", "program": "dft", "known_error": "On compounds of Ce, Yb and the actinides in our tests, it told rightly whether a magnet has a net moment or is an antiferromagnet in 29 of 41, and gave moments to 30 of 43 that have no magnetic order. Its competing phases and elements may have used any of our builds. Put on one zero, their energies agreed within 0.13 meV per atom in nine of ten, but about one magnetic run in fifty ended in another state."}, "notes": ["The moments are spins alone, and a site's is that within a sphere whose radius is about 0.4 of its atom's shortest bond.", "A label such as Se1 counts that element's sites, in the structure's order.", "The values with spin–orbit coupling rest on a further run, with no atom moved and the spins started along c. All the others leave it out. A small change in an actinide's spin doesn't show that the coupling matters little.", "A partly filled 5f shell has several states in r²SCAN, and a calculation can end in one that is up to 0.1 eV per atom above the lowest, with another gap and another ranking of the magnetic orders.", "The moments on uranium are the spins alone, without the orbital moment, which opposes the spin and is usually as large or larger. The real moments on uranium, and their order, may be quite different, or they may vanish.", "r²SCAN puts the filled 5f levels of uranium too high and the empty ones too low, so the real gap may be much wider than r²SCAN's.", "With spin–orbit coupling a gap in r²SCAN is usually too narrow, so it needn't be nearer the real one than the gap without."], "caution": "Some of these results are doubtful; see the notes after them.", "values": {"magnetic_order": "ferromagnetic", "kind_of_order_is_decided_in_this_method": false, "net_moment_μB_per_formula_unit": 2.0, "magnetisation_T": 0.16, "site_moments_μB": {"Cu": -0.05, "U": 2.03, "Se1": -0.04, "Se2": -0.05}, "with_spin_orbit": {"sizes_of_spin_moments_μB": {"U": 1.93}, "net_spin_moment_μB_per_formula_unit": 1.89}, "without_it_on_the_same_k_points": {"sizes_of_spin_moments_μB": {"U": 2.03}, "net_spin_moment_μB_per_formula_unit": 2.0}, "list_of_orders": [{"order": "spins opposed in none of the U–U pairs at 4.05 Å, none at 5.37 Å and all at 7.03 Å", "energy_meV_per_magnetic_atom": -0.3}, {"order": "parallel spins", "energy_meV_per_magnetic_atom": 0}, {"order": "spins opposed in all of the U–U pairs at 4.05 Å, none at 5.37 Å and half at 7.03 Å", "energy_meV_per_magnetic_atom": 0.1}, {"order": "spins opposed in all of the U–U pairs at 4.05 Å, half at 5.37 Å and half at 7.03 Å", "energy_meV_per_magnetic_atom": 3.8}]}, "structure": {"cell": {"a": 4.054, "b": 13.469, "c": 10.74}, "sites": [["Na", "4c", 0, 0.2456, 0.25], ["Cu", "4c", 0, 0.5276, 0.25], ["U", "4a", 0, 0, 0], ["Se", "4c", 0, 0.9217, 0.25], ["Se", "8f", 0, 0.3632, 0.5723]], "relaxed_in": "r²SCAN", "starting_structure": "a calculated one from the Alexandria database"}, "ground_state": {"method": "r²SCAN", "program": "dft", "energy_above_hull_meV_per_atom": 0}, "notes_on_the_results": {"notes": ["By their coarse meshes of k-points, the list's energies can be several meV off.", "The magnetic order is undecided, since the lowest states are too close to rank with confidence. One of them has opposed spins and no net moment, and the values are for another.", "No state is clearly lower than this one, of those found from ten collinear starts. The list's distances and energies, per U, are from rougher runs with fewer k-points, on the structure relaxed from parallel spins. With the full k-points, and relaxed only where that promised a gain, the best other state lies 0.3 meV per U lower. That is so slight that parallel spins are shown by convention. The gap depends on the order: in r²SCAN and on the same k-points, another state, with opposed spins and no net moment, has a gap that is 0.05 eV wider. In the rougher runs, an opposed order at +0.1 meV per U has a gap in r²SCAN that is 0.29 eV wider than parallel spins'. The list leaves out further states, from +5.5 up."]}}